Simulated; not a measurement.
{"formula": "La2Pd4Ge3Si", "space_group": "P-4m2", "property": "orbital make-up of the electronic states", "method": {"name": "r²SCAN, with Löwdin's projections of the states", "program": "our DFT code", "known_error": "In our tests on 61 crystals, our DFT code and VASP agreed within 0.05 eV on a centre and 1 point on a share nine times in ten, but another choice of orbitals often changes a share by 10 to 60% of itself, and typically moves a centre by 0.1 eV, or by 0.3 for an early metal's d and 0.7 for a metal's p."}, "notes": ["Our DFT code projects the states on free atoms' orbitals, made orthogonal by Löwdin's method, and our own script averages over energy, so counts and shares are approximate.", "A shell's centre is the mean energy of the middle 80% of its filled states, over all its element's atoms, and its marks are the means around their 10% and 90% points. Its count includes its share of the bonds, so a formally empty shell has one too.", "Energies are from the Fermi level, and states are counted down to −12 eV, or −17 for La 5d, Ge 4s, Ge 4p and Si 3p. A shell may have gaps between its marks, so its centre is a mean and needn't be a level. Weight in a distant band can pull a mark far out, and the centre too.", "Densities of states are of both spins, and are converged to about 5%, except beside narrow peaks and in dips. Those at the Fermi level are averaged over about 0.1 eV, so beside a steep edge they take in its tail.", "The rest of the states lies in shells that aren't named, such as most elements' outer s, or in no orbital, as between the atoms. Most metals' empty p shells aren't projected on, so their neighbours' counts and shares take in part of that weight.", "The d shell of La is wide enough to take in part of the neighbours' states, so its weight in the filled states and at the Fermi level can be too high.", "The f shell of La is empty in the free atom, so its count is mixed in from other states, and its weight in the filled states and at the Fermi level depends much on the projection."], "structure": {"cell": {"a": 4.378, "c": 10.016}, "sites": [["La", "2g", 0, 0.5, 0.2548], ["Pd", "1a", 0, 0, 0], ["Pd", "1b", 0.5, 0.5, 0], ["Pd", "2g", 0, 0.5, 0.6179], ["Ge", "1c", 0.5, 0.5, 0.5], ["Ge", "2g", 0, 0.5, 0.8701], ["Si", "1d", 0, 0, 0.5]], "relaxed_in": "r²SCAN", "starting_structure": "a calculated one from the Alexandria database"}, "values": {"filled_shells": {"La 5d": {"electrons_per_atom": 2.1, "centre_eV": -2.51, "lower_mark_eV": -7.7, "upper_mark_eV": -0.3}, "La 4f": {"electrons_per_atom": 0.2, "centre_eV": -1.99, "lower_mark_eV": -5.5, "upper_mark_eV": -0.2}, "Pd 4d": {"electrons_per_atom": 9.2, "centre_eV": -3.7, "lower_mark_eV": -5.3, "upper_mark_eV": -2.0}, "Ge 4s": {"electrons_per_atom": 1.4, "centre_eV": -8.86, "lower_mark_eV": -10.1, "upper_mark_eV": -3.2}, "Ge 4p": {"electrons_per_atom": 2.8, "centre_eV": -3.06, "lower_mark_eV": -5.4, "upper_mark_eV": -0.5}, "Si 3p": {"electrons_per_atom": 2.7, "centre_eV": -3.25, "lower_mark_eV": -6.4, "upper_mark_eV": -0.7}}, "states_at_the_fermi_level_per_eV_per_atom": 0.52, "mean_states_per_eV_per_atom_in_ranges_from_the_fermi_level": {"−1.5 to 0 eV": 0.55, "−0.3 to 0 eV": 0.54, "0 to 0.3 eV": 0.47, "0 to 1.5 eV": 0.37}, "shares_at_the_fermi_level_percent": {"Ge 4p": 29, "La 5d": 29, "Pd 4d": 23, "Si 3p": 6, "La 4f": 3, "Ge 4s": 3, "the rest": 7}, "states_at_the_fermi_level_per_eV_per_atom_of_its_element": {"La 5d": 0.75, "La 4f": 0.089, "Pd 4d": 0.3, "Ge 4s": 0.046, "Ge 4p": 0.51, "Si 3p": 0.31}}, "ground_state": {"method": "r²SCAN", "program": "our DFT code", "energy_above_hull_meV_per_atom": 15, "magnetic_order": "none"}, "notes_on_the_results": {"notes": ["Within 1.5 eV of the Fermi level the density of states, per eV and atom and averaged over about 0.1 eV, is highest (0.74) at −0.70 eV. Within 1.5 eV of the Fermi level it is lowest (0.26) at +1.40 eV."]}, "run_times": {"this_property": ["Our DFT code, r²SCAN single point with density of states (10 atoms, 256 k-points, 1,575-point k-mesh for the density of states): 19 s on 16 vCPUs (AMD EPYC)."]}}